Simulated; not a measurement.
{"formula": "Sr0.125Ca0.875V3O7", "space_group": "Pnma", "property": "random alloy", "of": {"alloy": "Sr1-xCaxV3O7", "x": 0.875}, "method": {"name": "r²SCAN+U (U = 1 eV on V) on a special quasirandom cell of 88 atoms, at 0 K and without the entropy of mixing; the gap is HSE06's without spin–orbit coupling, from that cell's highest filled level to its lowest empty one", "program": "The DFT code, and icet 4.0 for the arrangement", "known_error": "In our tests on seven magnetic oxides of Ti or V, HSE06's gap was 0.9 to 2.2 eV wider than the measured one."}, "notes": ["The gap is that of one small arrangement, whose outermost levels may lie on a few atoms, so it can differ in a larger cell.", "In our tests two codes' mixing energies differed by up to 1.3 meV per atom, which here would be 0.13 eV in the interaction parameter.", "HSE06 can hold up the moments of an open d shell, and open a false gap in a compound that is really a metal, or make a real gap far too wide.", "r²SCAN+U can choose the wrong magnetic order for an end member, or give one to a crystal that really has none.", "The cell holds a single Sr atom, so it shows an isolated impurity and no clusters.", "The distances are means over each shared site's 7 nearest atoms.", "The formation energy is relative to fcc Ca, fcc Sr (ferromagnetic in r²SCAN, unlike the real metal; the moments lower that metal by about 8 meV per Sr atom), V's fitted energy and O₂'s fitted energy."], "caution": "Some of these results are doubtful; see the notes after them.", "structure": {"cell": {"a": 10.538, "b": 10.367, "c": 5.276}, "sites": [[{"Sr": 0.125, "Ca": 0.875}, "4c", 0.0809, 0.25, 0.198], ["V", "4c", 0.2903, 0.25, 0.7068], ["V", "8d", 0.1867, 0.5207, 0.7152], ["O", "4c", 0.444, 0.25, 0.6921], ["O", "8d", 0.04, 0.5654, 0.7327], ["O", "8d", 0.2213, 0.1199, 0.474], ["O", "8d", 0.2272, 0.1201, 0.9492]], "relaxed_in": "r²SCAN+U", "starting_structure": "one between the relaxed SrV3O7 and CaV3O7, both begun in the structure of SrV3O7, which is a calculated one from the Materials Project"}, "values": {"band_gap_eV": 3.86, "mixing_energy_meV_per_atom": 1.3, "interaction_parameter_eV_per_shared_site": 0.126, "formation_energy_eV_per_atom": -2.716, "net_spin_moment_μB_per_atom": 0.0, "mean_sizes_of_spin_moments_in_atomic_spheres_μB": {"V": 0.7}, "density_g_per_cm3": 3.58, "volume_Å3_per_atom": 13.1, "volume_above_vegards_law_percent": -0.2, "mean_nearest_neighbour_distances_Å": {"Sr–O": 2.52, "Ca–O": 2.41}}, "ground_state": {"method": "r²SCAN+U", "program": "dft", "energy_above_hull_meV_per_atom": 3}, "notes_on_the_results": {"notes": ["The cell's spins were started in the antiferromagnetic order that was found for CaV3O7, with its ions' orbitals filled as in the end members. No other start was tried, so a lower state may exist, and a real alloy's spins may be disordered. The mixing energy is taken from each end member's own lowest state, which for SrV3O7 is antiferromagnetic.", "A U can give moments to a compound with one d electron that really has none, as it does the metal SrVO₃, and VO₂, whose ions really pair. An end member here has similarly small moments, so the alloy's values may share that doubt.", "The structure is the supercell's average, in SrV3O7's symmetry, and the atoms lie up to 0.16 Å from its sites. A learned potential took the relaxation's first steps, and DFT finished it."]}, "run_times": {"this_property": ["The learned potential PET-OMat, first guess at the structure, which DFT may not use, 2 runs (44 atoms): 16 to 18 s each on 4 vCPUs (AMD EPYC).", "r²SCAN+U single point, 59 runs (spin-polarised): from 9 s (44 atoms, 16 k-points, light settings) to 55 s (44 atoms, 72 k-points) on 16 vCPUs (AMD EPYC), summing to 18 min.", "r²SCAN+U single point, 3 runs (44 atoms, light settings): from 14 s (16 k-points) to 18 s (8 k-points, spin-polarised) on 4 vCPUs (AMD EPYC), summing to 47 s.", "r²SCAN+U search for the lowest filling of the orbitals, 6 runs (44 atoms, 4 k-points, spin-polarised, light settings): 18 s to 3.2 min each on 4 vCPUs, summing to 9.5 min.", "r²SCAN+U relaxation, 5 runs (44 atoms, spin-polarised): from 21 s (12 k-points, 6 steps) to 46 s (16 k-points, 7 steps) on 16 vCPUs (AMD EPYC), summing to 2.7 min.", "r²SCAN+U single point with band energies, 2 runs (44 atoms, 72 k-points, spin-polarised): 57 s (bands at 31 k-points) and 86 s (bands at 70 k-points) on 16 vCPUs (AMD EPYC).", "r²SCAN+U single point, 64 runs (spin-polarised): from 14 s (44 atoms, 24 k-points, light settings) to 6.4 min (88 atoms, 36 k-points) on 16 vCPUs, summing to 43 min.", "r²SCAN+U single point, 3 runs (44 atoms, light settings): from 65 s (24 k-points) to 77 s (8 k-points, spin-polarised) on 4 vCPUs (Intel Xeon), summing to 3.5 min.", "r²SCAN+U relaxation, 6 runs (spin-polarised): from 28 s (44 atoms, 12 k-points, 5 steps) to 3.9 min (88 atoms, 12 k-points, 6 steps) on 16 vCPUs (Intel Xeon), summing to 8.0 min.", "r²SCAN+U single point with band energies, 4 runs (spin-polarised): from 69 s (44 atoms, 72 k-points, bands at 21 k-points) to 14 min (88 atoms, 36 k-points, bands at 49 k-points) on 16 vCPUs (Intel Xeon), summing to 24 min.", "The learned potential PET-OMat, relaxations of the shaken end members, with the choice of their supercell (88 atoms): 3.2 min on 4 vCPUs (AMD EPYC).", "icet and the learned potential PET-OMat, search for a special quasirandom structure, and its relaxation to start DFT from (88 atoms): 3.0 min on 4 vCPUs (AMD EPYC).", "HSE06 single point (88 atoms, 8 k-points, spin-polarised): 4.7 min on 32 vCPUs (Intel Xeon).", "Together these used 30 vCPU-hours.", "Its runs, timed or not, include those on its pure end members."]}}